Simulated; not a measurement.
{"formula": "Sr2Bi2O2Se3", "space_group": "C2/m", "property": "point defect", "of": {"defect": "Sr on Bi's site"}, "method": {"name": "HSE06 supercell at one k-point, with the atoms held where r²SCAN left them after a search in PBEsol, and corrected for its size", "program": "VASP 6.6.1, with our DFT code for the band gap and the permittivities, and pydefect 0.10.1 for the correction", "known_error": "This sort of defect wasn't checked systematically, but donors' levels deeper than 0.1 eV were 0.3 eV from measured ones on average, and anion vacancies' 0.5 eV."}, "notes": ["Charges from +1 to −1 were calculated, in a supercell of 54 atoms whose images lie 10.2 Å apart. There, at one mean-value k-point, away from Γ, VASP relaxed nine defect structures with PBEsol, and then, with r²SCAN, the best at each charge that the defect held. A relaxation stops, often at its first step in the second functional, once it is predicted to gain under 4 meV more in the first or 8 meV in the second, and that gain is counted. One that runs out of steps may have up to 50 meV left. The size correction (after Kumagai and Oba) uses a static permittivity of 12 to 83 by axis.", "Only the nearest neighbours are listed, so longer bonds may be left out.", "A shallow level's depth isn't the hybrid's own, since the model takes its mass and permittivity from the study in r²SCAN.", "The remaining notes are on the crystal's structure and ground state.", "Without spin–orbit coupling, the gap in r²SCAN of a compound of Pb, Bi or Po can be far wider than the real one, as it is in PbTe and Bi₂Te₃.", "With spin–orbit coupling a gap in r²SCAN is usually too narrow, so it needn't be nearer the real one than the gap without."], "caution": "Some of these results are doubtful; see the notes after them.", "structure": {"cell": {"a": 13.566, "b": 4.101, "c": 9.581, "beta": 123.17}, "sites": [["Sr", "4i", 0.1069, 0, 0.3977], ["Bi", "4i", 0.3086, 0, 0.8624], ["O", "4i", 0.3126, 0, 0.6479], ["Se", "2a", 0, 0, 0], ["Se", "4i", 0.3714, 0, 0.2858]], "relaxed_in": "r²SCAN", "starting_structure": "a measured one from the Crystallography Open Database"}, "values": {"host_band_gap_eV": 1.69, "stable_charges": [0, -1], "transition_levels": [{"charges": "0/-1", "above_valence_band_eV": 0.0, "below_conduction_band_eV": 1.69, "kind": "shallow acceptor"}]}, "ground_state": {"method": "r²SCAN", "program": "our DFT code", "energy_above_hull_meV_per_atom": 0, "magnetic_order": "none"}, "notes_on_the_results": {"notes": ["VASP then ran HSE06 on two of the defect's structures and on the perfect cell, with the atoms held. Those are the states that were stable in r²SCAN or might become so, and the hybrid hasn't tested any other charge. The valence-band top is the perfect cell's highest level, moved by r²SCAN's step from its k-point to the true top, and the gap of 1.7 eV is HSE06's by our DFT code. These values leave out spin–orbit coupling, which narrows the ground state's gap by 0.45 eV.", "As the Fermi level rises through the gap, the defect's charge goes from 0 to −1. (0/−1) is shallow: no deeper state of its hole was found, and a hydrogen-like model with a calculated band mass of 0.46 free-electron masses binds it by under 0.01 eV. No positive state was found to be stable in the gap.", "Counting from the valence-band top, the study from r²SCAN's energies, in the same gap, has (0/−1) shallow, under 0.01 eV from the valence-band top by a hydrogen-like model.", "At a charge of −1, it has 1 O at 2.30 Å and 4 Se at 3.06 Å, where Bi had 1 O at 2.08 Å and 4 Se at 2.90 to 2.99 Å.", "In HSE06 some of the charge is in a band at a charge of 0, so that state is left out.", "These further numbers aren't settled. A state at a charge of 0 isn't counted, since some of the charge is in a band. If it is counted, then by HSE06's own states, at 0 and −1, (0/−1) lies 0.22 eV inside the valence band. The energy of so spread a hole depends on the cell. At its one k-point, the perfect crystal's highest filled level lies 0.40 eV below the valence-band top, and the hole gains up to 0.10 eV by exchange with itself.", "The remaining notes are on the crystal's structure and ground state.", "The crystal's relaxation began in space group P2_1/c with 18 atoms in the primitive cell, and ended within 0.03 Å of the higher symmetry of space group C2/m."]}, "run_times": {"this_property": ["Our DFT code, r²SCAN single point (9 atoms, 48 k-points): 8 s on 4 vCPUs (AMD EPYC).", "Our DFT code, HSE06 single point with band energies (9 atoms, 81 k-points, bands at 5 k-points): 2.6 min on 16 vCPUs (AMD EPYC).", "Our DFT code, r²SCAN single point with band energies (9 atoms, 108 k-points, bands at 4 k-points): 24 s on 4 vCPUs (AMD EPYC).", "Our DFT code, r²SCAN DFPT Γ-point phonons, permittivity and Born charges with their ground state (9 atoms, 81 k-points, 375-point k-mesh for the density and further k-points of its own for the field's response): 1.9 min on 16 vCPUs (AMD EPYC).", "pydefect, finite-size charge corrections, 13 runs: 2 to 5 s each on 4 vCPUs (AMD EPYC), summing to 36 s.", "Its runs, timed or not, include those on the perfect crystal, and the semilocal search for the defect's structures."]}}